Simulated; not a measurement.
{"formula": "CaLaMnMoO6", "space_group": "Pc", "property": "relaxed structure and formation energy", "method": {"name": "r²SCAN+U (U = 1.7 eV on Mn and 2.7 eV on Mo)", "program": "dft", "known_error": "On oxides and halides with a U in our tests, it missed measured formation enthalpies by 0.03 eV per atom and volumes by 1% on average. Its competing phases and elements may have used one too. Put on one zero, their energies agreed within 0.13 meV per atom in nine of ten, but about one magnetic run in fifty ended in another state."}, "notes": ["A learned potential took the relaxation's first steps, and DFT finished it. No distortion of lower symmetry was looked for, except any that an order of spins or orbitals brings, so the crystal may be unstable against one.", "The hull is built from a list of measured and predicted phases of these elements, in the same method. Most of those were relaxed by a learned potential and then loosely by DFT, which in a few left the potential's cell as it was.", "The energies of the metals with a U, and of O₂, F₂ and Cl₂, each have a shift that is fitted to measured formation enthalpies.", "A label such as O1 counts that element's sites, in the structure's order.", "The formation energy is relative to fcc Ca, double hcp La, Mn's fitted energy, Mo's fitted energy and O₂'s fitted energy.", "Our list of phases has no other structure of this formula, so none was compared.", "The relaxed crystal is itself among the listed phases, one from the Materials Project.", "Its gap is called direct or indirect in the zone of the magnetic cell, which is twice as large as the crystal's primitive cell and folds its bands.", "The gap in r²SCAN+U may be too narrow, but a U on Mo or W can also open a gap in a crystal that is really a metal.", "r²SCAN+U can choose the wrong magnetic order, or give one to a crystal that really has none."], "caution": "Some of these results are doubtful; see the notes after them.", "values": {"formation_energy_eV_per_atom": -2.81, "energy_above_hull_meV_per_atom": 13, "band_gap_eV": 1.28, "gap_is_direct": false, "least_direct_gap_eV": 1.31, "density_g_per_cm3": 5.61, "volume_Å3_per_atom": 12.61, "magnetic_order": "antiferromagnetic", "kind_of_order_is_decided_in_this_method": true, "net_moment_μB_per_formula_unit": 0.0, "dimensions_of_bonding": 3, "is_polar": true, "nearest_neighbours_Å": {"Mo–O": 1.91, "Mn–O": 2.11, "Ca–O": 2.33, "La–O": 2.36}, "neighbours": {"Ca": "8 O at 2.33 to 2.84 Å [1 more O at 3.31 Å]", "La": "8 O at 2.36 to 2.85 Å [1 more O at 3.27 Å]", "Mn": "6 O at 2.11 to 2.24 Å [MnO₆ octahedron]", "Mo": "6 O at 1.91 to 2.02 Å [MoO₆ octahedron, angles 87 to 93°]", "O1 and O3": "1 Mo at 1.91 to 2.00 Å, 1 Mn at 2.11 to 2.19 Å (Mo–O–Mn 149 to 150°), 1 La at 2.39 to 2.46 Å and 2 Ca at 2.64 to 2.84 Å", "O2 and O6": "1 Mo at 1.93 to 2.02 Å, 1 Mn at 2.13 to 2.24 Å, 1 Ca at 2.36 to 2.41 Å and 2 La at 2.69 to 2.85 Å", "O4 and O5": "1 Mo at 2.01 to 2.02 Å, 1 Mn at 2.12 to 2.16 Å, 1 Ca at 2.33 to 2.39 Å and 1 La at 2.36 to 2.45 Å"}, "shortest_distances_of_other_pairs_Å": {"Ca–Mn": 3.19, "La–Mn": 3.23, "Ca–Mo": 3.25, "La–Mo": 3.28, "Ca–La": 3.87, "Mn–Mo": 3.96}, "lowest_mixture_of_other_formulas": [{"formula": "CaMoO3", "space_group": "P2_1/c", "share_of_atoms": 0.5, "formation_energy_eV_per_atom": -2.637, "structure_is_from": "the Materials Project"}, {"formula": "LaMnO3", "space_group": "Pnma", "share_of_atoms": 0.5, "formation_energy_eV_per_atom": -3.01, "structure_is_from": "the Materials Project"}], "energy_above_that_mixture_meV_per_atom": 13}, "structure": {"cell": {"a": 5.546, "b": 5.689, "c": 9.665, "beta": 124.23}, "sites": [["Ca", "2a", 0, 0.1949, 0], ["La", "2a", 0.4699, 0.2994, 0.4898], ["Mn", "2a", 0.2326, 0.2482, 0.7446], ["Mo", "2a", 0.732, 0.2486, 0.244], ["O", "2a", 0.0725, 0.0547, 0.2931], ["O", "2a", 0.3871, 0.4419, 0.1941], ["O", "2a", 0.5003, 0.0273, 0.6963], ["O", "2a", 0.5922, 0.2834, 0.003], ["O", "2a", 0.8852, 0.2127, 0.4884], ["O", "2a", 0.9619, 0.4703, 0.7984]], "relaxed_in": "r²SCAN+U (U = 1.7 eV on Mn and 2.7 eV on Mo)", "before_relaxation": {"source": "a calculated one from the Alexandria database", "space_group": "Pc", "cell": {"a": 5.607, "b": 5.772, "c": 9.779, "beta": 124.29}, "sites": [["Ca", "2a", 0, 0.1949, 0], ["La", "2a", 0.4674, 0.3029, 0.489], ["Mn", "2a", 0.2327, 0.2471, 0.7449], ["Mo", "2a", 0.7312, 0.2484, 0.2437], ["O", "2a", 0.0785, 0.0578, 0.296], ["O", "2a", 0.3846, 0.4408, 0.1931], ["O", "2a", 0.4974, 0.0303, 0.6909], ["O", "2a", 0.5954, 0.2871, 0.0028], ["O", "2a", 0.8763, 0.2084, 0.4875], ["O", "2a", 0.9655, 0.4697, 0.8009]]}}, "notes_on_the_results": {"notes": ["Through its 8 O, Ca shares faces with 1 Mn and 1 Mo, edges with 4 La, 2 Mn and 2 Mo, and corners with 4 Ca, 2 La, 1 Mn and 1 Mo. Through its 8 O, La shares faces with 1 Mn and 1 Mo, edges with 4 Ca, 2 Mn and 2 Mo, and corners with 2 Ca, 4 La, 1 Mn and 1 Mo. Through its 6 O, Mn shares faces with 1 Ca and 1 La, edges with 2 Ca and 2 La, and corners with 1 Ca, 1 La and 6 Mo. Through its 6 O, Mo shares faces with 1 Ca and 1 La, edges with 2 Ca and 2 La, and corners with 1 Ca, 1 La and 6 Mn.", "Occupations of the d shells' natural orbitals, out of 1 for each spin, with U = 1.7 eV on Mn and 2.7 eV on Mo: Mn, majority 0.99 × 3, 0.97 × 2 and minority 0.11, 0.09, 0.04 × 2, 0.03; Mo, majority 0.97, 0.42, 0.37, 0.36, 0.33 and minority 0.38 × 2, 0.30, 0.27, 0.23.", "The electrons with a U may settle in several states, and this is the lowest that a search found in this cell."]}, "run_times": {"relaxation_and_ground_state": ["The learned potential PET-OMat, first guess at the structure, which DFT may not use (20 atoms): 13 s on 4 vCPUs (AMD EPYC).", "r²SCAN+U single point, 2 runs (20 atoms, 36 k-points, spin-polarised): 55 to 65 s each on 4 vCPUs.", "r²SCAN+U single point, 34 runs (spin-polarised): from 9 s (40 atoms, 12 k-points, light settings) to 62 s (40 atoms, 48 k-points, light settings) on 16 vCPUs (AMD EPYC), summing to 18 min.", "r²SCAN+U search for the lowest filling of the orbitals, 2 runs (spin-polarised, light settings): 70 s (40 atoms, 9 k-points) and 3.1 min (20 atoms, 12 k-points) on 4 vCPUs.", "r²SCAN+U relaxation, 4 runs (spin-polarised): from 31 s (20 atoms, 36 k-points, 6 steps) to 46 s (20 atoms, 72 k-points, 6 steps) on 16 vCPUs (AMD EPYC), summing to 2.6 min.", "r²SCAN+U single point with band energies, 3 runs (40 atoms, 75 k-points, spin-polarised): from 65 s (bands at 10 k-points) to 2.8 min (bands at 69 k-points) on 16 vCPUs (AMD EPYC), summing to 5.3 min.", "Together these used 7.4 vCPU-hours."]}}